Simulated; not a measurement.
{"material": "amorphous SiO₂/largely crystalline HfO₂ with an oxide layer of 75% B and 25% Zr", "family": "dipole layers between amorphous silica and largely crystalline hafnia", "design": {"dopant": "B", "codopant": "Zr", "share": 25}, "added_cations_1e14_per_cm2": {"B": 5.44, "Zr": 1.81}, "method": "Learned potentials made this structure. NEP89 quenched the two films, and PET-MAD relaxed them, and then, with every mass set to 25 u, melted the middle of the stack at 5000 K, held it at 3200 K for 4.5 ps, cooled it to 1400 K in 9 ps and then to 100 K, and relaxed it. r²SCAN at 500 eV (PAW, Γ point, dipole correction) then relaxed it for up to 12 steps, towards 0.12 eV/Å. Atoms tagged 0 stayed where the potentials put them, and those tagged 2 moved as one body. The undoped stacks' and crystalline oxides' values were calculated beforehand in the DFT code, with the same PAW files. A threshold shift is the vacuum step of a blank, which is the same stack with a layer of HfO₂, less this stack's.", "check_against_measurements": "This method missed its check: for six elements, differences between mean shifts were 0.32 V off, where 0.25 was allowed and predicting no change gives 0.44. That supports a large change's direction, and not its size. The other quantities are unchecked. No measured shift was compared for B. No measured shift was compared for Zr.", "limits": "There is no silicon channel, gate metal or fixed charge, and the layer was put at the interface by hand. The potentials have no explicit long-range electrostatics. PET-MAD's energies favour large dipoles more than r²SCAN's do, so it probably exaggerates differences between layers. The slab's free faces can set its gap. The melt's height is fixed by an assumed volume for each oxide, which the added thickness mostly repeats.", "note": "This is one small glass. Its step scatters from glass to glass by 0.6 to 1.2 V, depending on the layer, so only the mean of many is a prediction. A state's shares are as the DFT code divides it among the atoms, and another division would give other shares.", "zero_of_the_shifts": "The blank only adds HfO₂ to HfO₂, which should shift nothing, yet its vacuum step lies 0.26 ± 0.05 V from that of the stack with no layer, for an unknown cause. So the zero of these shifts is unsure by about that much, and those from the blank were mostly more negative than the measured ones. This layer's mean shift is negative from the blank and positive from the stack with no layer, so the calculation doesn't show which way it moves a threshold.", "threshold_shift_of_all_cells_V": {"mean": -0.006, "standard_error": 0.083, "cells": 126, "mean_from_the_stack_with_no_layer": 0.252}, "r2SCAN": {"vacuum_step_hafnia_less_silica_eV": 1.111, "slab_gap_eV": 3.139, "highest_filled_state_shares": {"O": 0.94, "Si": 0.0, "Hf": 0.05, "B": 0.0, "Zr": 0.0}, "lowest_empty_state_shares": {"O": 0.74, "Si": 0.25, "Hf": 0.0, "B": 0.01, "Zr": 0.0}, "threshold_shift_V": -2.733, "largest_force_left_eV_per_angstrom": 0.252, "dopants": {"B": {"effective_coordination_number": 2.8, "oxygen_bond_angstrom": 1.356, "share_of_its_oxygens_on_Si": 0.07, "share_of_its_oxygens_on_Hf": 0.64}, "Zr": {"effective_coordination_number": 4.29, "oxygen_bond_angstrom": 2.014, "share_of_its_oxygens_on_Si": 0.12, "share_of_its_oxygens_on_Hf": 0.62}}, "Si_O_Si_bridges": 47, "oxygens_on_one_Si": 2, "O_O_bonds": 0}, "structure_from_the_learned_potentials": {"cell_angstrom": [10.5, 10.5, 29.0], "elements": "O Si O Si O O O Si Si Si Si O O O O O O O Si O O O O O O O O Si Si O O O Si Si Si Si O O O O O Si O Si Si O O Si O O O Si Si Si O O Si O O O O O O O O O O Si Si O O Si O O O O Hf O Hf O Hf O O O O O O O Hf O O O O Hf O Hf Hf Hf Hf Hf O O O O O O O O Hf Hf O O O O O O O O Hf Hf O O Hf O Hf O O Hf O Hf O Hf O O Hf O Hf O Hf Hf O Hf O O O O B B B Zr O O B O O B O Zr B O O O O O O", "tags": "111000110111011110001100110111010010110011110001111000000001000001000001122112111111121221121221221122221211112111222112122222222112112122121122111111111111111111111", "positions_angstrom": [[8.204, 5.575, 12.621], [3.374, 2.115, 12.133], [6.501, 2.274, 10.098], [8.991, 2.382, 6.504], [5.299, 9.043, 7.403], [9.316, 6.219, 5.418], [2.493, 0.928, 12.83], [8.978, 0.638, 11.55], [4.609, 7.704, 7.986], [1.861, 4.673, 11.702], [6.32, 2.312, 11.681], [1.789, 10.464, 10.477], [9.418, 9.768, 7.765], [8.803, 1.593, 14.413], [6.902, 5.601, 9.71], [2.253, 6.057, 12.434], [4.358, 5.11, 9.722], [3.86, 3.095, 8.291], [1.38, 1.75, 6.863], [6.755, 5.609, 5.41], [2.747, 3.544, 12.507], [4.908, 7.589, 9.593], [10.026, 8.776, 5.417], [5.055, 3.831, 6.152], [6.634, 3.781, 12.071], [8.768, 1.025, 10.016], [8.08, 2.36, 7.858], [5.469, 6.164, 10.2], [9.565, 5.576, 11.75], [10.12, 7.066, 12.13], [10.437, 7.407, 7.616], [7.641, 1.373, 12.339], [5.292, 5.45, 6.084], [2.692, 6.386, 6.435], [2.676, 0.923, 9.53], [8.342, 5.941, 9.044], [5.666, 6.23, 11.828], [9.43, 5.479, 10.126], [0.071, 2.704, 6.776], [8.96, 0.892, 5.799], [2.01, 4.457, 10.061], [1.32, 0.197, 12.008], [0.239, 4.514, 12.085], [10.139, 8.563, 11.6], [9.948, 10.167, 6.267], [8.339, 5.241, 7.603], [8.464, 3.611, 5.585], [7.526, 1.515, 9.094], [10.442, 1.1, 12.037], [0.874, 9.197, 12.474], [4.96, 1.839, 12.381], [4.161, 2.634, 6.769], [5.199, 0.071, 7.918], [8.218, 5.172, 5.984], [0.951, 0.298, 6.265], [2.693, 2.35, 6.097], [10.4, 7.28, 5.985], [2.547, 5.174, 7.528], [3.906, 0.121, 8.896], [10.376, 8.602, 10.004], [8.208, 7.57, 8.884], [5.4, 6.366, 7.451], [3.919, 6.022, 5.401], [6.625, 0.3, 8.626], [1.715, 1.569, 8.426], [3.24, 2.037, 10.533], [4.995, 1.237, 6.792], [9.597, 8.398, 8.615], [3.162, 4.442, 8.856], [3.12, 7.67, 7.329], [1.366, 6.71, 5.583], [6.613, 5.24, 12.714], [5.268, 7.815, 17.885], [1.839, 9.736, 23.595], [1.84, 6.238, 23.599], [7.991, 0.953, 17.426], [4.159, 4.366, 19.457], [1.837, 2.736, 23.596], [4.069, 8.11, 19.51], [0.224, 6.351, 19.91], [4.204, 0.994, 19.404], [5.419, 6.27, 19.97], [2.722, 8.32, 14.721], [4.975, 6.581, 15.516], [5.276, 9.729, 19.991], [4.244, 4.489, 21.586], [7.723, 9.188, 15.174], [9.494, 4.494, 21.584], [2.99, 7.987, 23.171], [6.716, 2.807, 16.822], [0.198, 9.615, 19.93], [9.497, 7.986, 21.586], [8.129, 7.688, 17.639], [2.986, 0.987, 23.168], [6.765, 0.989, 21.782], [9.7, 1.266, 16.224], [0.404, 9.736, 22.066], [5.655, 6.238, 22.07], [1.358, 6.235, 18.216], [9.251, 8.036, 19.491], [9.49, 0.993, 21.583], [1.519, 4.489, 21.781], [9.53, 9.74, 23.534], [9.528, 2.741, 23.535], [8.139, 6.254, 19.791], [9.532, 6.238, 23.541], [2.708, 8.232, 17.663], [0.229, 4.566, 18.077], [1.419, 9.815, 18.309], [9.216, 4.41, 19.476], [6.769, 4.49, 21.78], [8.122, 2.76, 19.524], [2.944, 6.187, 19.399], [2.828, 9.74, 19.715], [4.24, 0.988, 21.585], [7.091, 6.238, 23.598], [4.281, 9.739, 23.543], [10.476, 9.968, 16.058], [6.708, 6.42, 18.38], [8.236, 0.989, 23.167], [2.574, 0.957, 17.907], [4.281, 6.236, 23.539], [8.24, 7.987, 23.17], [1.524, 7.988, 21.78], [2.986, 4.486, 23.17], [7.088, 2.74, 23.597], [6.771, 7.987, 21.781], [5.651, 2.739, 22.069], [7.09, 9.737, 23.596], [8.966, 0.961, 19.554], [5.604, 1.016, 17.942], [5.652, 9.737, 22.07], [0.164, 2.81, 19.933], [2.886, 2.826, 19.557], [0.401, 2.739, 22.066], [5.574, 4.657, 17.886], [8.238, 4.489, 23.169], [1.515, 0.988, 21.779], [1.346, 2.693, 18.197], [0.403, 6.239, 22.07], [5.322, 2.754, 19.988], [4.148, 8.216, 16.16], [4.246, 7.994, 21.588], [4.278, 2.738, 23.538], [7.853, 4.752, 17.682], [2.074, 5.845, 15.898], [4.967, 5.343, 15.007], [6.73, 3.98, 17.472], [2.963, 4.831, 16.224], [1.563, 6.937, 14.161], [10.241, 7.153, 14.891], [5.362, 9.574, 15.525], [6.719, 1.547, 17.438], [0.16, 7.968, 17.852], [10.481, 0.973, 18.192], [7.696, 1.183, 13.877], [0.604, 2.548, 16.272], [9.293, 8.346, 16.108], [6.571, 9.895, 15.059], [8.147, 9.676, 19.63], [3.977, 4.453, 15.354], [2.81, 4.323, 17.491], [6.012, 5.0, 14.177], [8.844, 9.546, 11.859], [6.598, 0.593, 14.32]]}, "structure_after_r2SCAN": {"cell_angstrom": [10.5, 10.5, 29.0], "elements": "O Si O Si O O O Si Si Si Si O O O O O O O Si O O O O O O O O Si Si O O O Si Si Si Si O O O O O Si O Si Si O O Si O O O Si Si Si O O Si O O O O O O O O O O Si Si O O Si O O O O Hf O Hf O Hf O O O O O O O Hf O O O O Hf O Hf Hf Hf Hf Hf O O O O O O O O Hf Hf O O O O O O O O Hf Hf O O Hf O Hf O O Hf O Hf O Hf O O Hf O Hf O Hf Hf O Hf O O O O B B B Zr O O B O O B O Zr B O O O O O O", "tags": "111000110111011110001100110111010010110011110001111000000001000001000001122112111111121221121221221122221211112111222112122222222112112122121122111111111111111111111", "positions_angstrom": [[8.27, 5.364, 12.419], [3.427, 2.118, 12.122], [6.592, 2.339, 10.15], [8.991, 2.382, 6.504], [5.299, 9.043, 7.403], [9.316, 6.219, 5.418], [2.483, 0.979, 12.817], [8.966, 0.637, 11.579], [4.609, 7.704, 7.986], [1.969, 4.732, 11.719], [6.354, 2.292, 11.747], [1.805, 10.468, 10.47], [9.418, 9.768, 7.765], [9.113, 2.548, 14.211], [6.917, 5.576, 9.704], [2.315, 6.161, 12.371], [4.388, 5.107, 9.684], [3.86, 3.095, 8.291], [1.38, 1.75, 6.863], [6.755, 5.609, 5.41], [2.899, 3.598, 12.473], [4.922, 7.586, 9.582], [10.026, 8.776, 5.417], [5.055, 3.831, 6.152], [6.351, 3.754, 12.302], [8.769, 0.956, 10.014], [8.08, 2.36, 7.858], [5.486, 6.157, 10.191], [9.668, 5.533, 11.665], [10.082, 7.053, 12.085], [10.437, 7.407, 7.616], [7.748, 1.493, 12.35], [5.292, 5.45, 6.084], [2.692, 6.386, 6.435], [2.683, 0.936, 9.535], [8.342, 5.941, 9.044], [5.719, 6.246, 11.797], [9.51, 5.477, 10.035], [0.071, 2.704, 6.776], [8.96, 0.892, 5.799], [2.047, 4.485, 10.063], [1.339, 0.21, 12.002], [0.351, 4.513, 12.037], [10.128, 8.556, 11.592], [9.948, 10.167, 6.267], [8.339, 5.241, 7.603], [8.464, 3.611, 5.585], [7.54, 1.514, 9.119], [10.448, 1.073, 12.034], [0.92, 9.175, 12.416], [4.983, 1.656, 12.3], [4.161, 2.634, 6.769], [5.199, 0.071, 7.918], [8.218, 5.172, 5.984], [0.951, 0.298, 6.265], [2.693, 2.35, 6.097], [10.4, 7.28, 5.985], [2.547, 5.174, 7.528], [3.906, 0.121, 8.896], [10.38, 8.608, 9.994], [8.208, 7.57, 8.884], [5.4, 6.366, 7.451], [3.919, 6.022, 5.401], [6.625, 0.3, 8.626], [1.715, 1.569, 8.426], [3.235, 2.061, 10.521], [4.995, 1.237, 6.792], [9.597, 8.398, 8.615], [3.162, 4.442, 8.856], [3.12, 7.67, 7.329], [1.366, 6.71, 5.583], [6.68, 5.274, 12.699], [5.624, 8.622, 17.611], [2.248, 10.607, 23.397], [2.249, 7.109, 23.401], [8.459, 1.848, 17.187], [4.558, 5.203, 19.276], [2.246, 3.606, 23.398], [4.506, 8.952, 19.307], [0.624, 7.258, 19.708], [4.663, 1.842, 19.202], [5.829, 7.159, 19.757], [3.082, 8.755, 14.364], [5.295, 7.168, 15.383], [5.697, 10.573, 19.765], [4.653, 5.359, 21.388], [8.048, 10.018, 14.913], [9.902, 5.364, 21.387], [3.399, 8.858, 22.973], [7.137, 3.678, 16.626], [0.609, 10.504, 19.729], [9.906, 8.857, 21.388], [8.491, 8.595, 17.43], [3.395, 1.857, 22.97], [7.174, 1.86, 21.584], [10.176, 2.152, 16.0], [0.813, 10.607, 21.868], [6.064, 7.108, 21.872], [1.727, 7.12, 18.044], [9.636, 8.941, 19.306], [9.899, 1.863, 21.385], [1.928, 5.359, 21.583], [9.939, 10.611, 23.336], [9.937, 3.611, 23.338], [8.545, 7.137, 19.576], [9.941, 7.109, 23.343], [3.06, 9.057, 17.39], [0.64, 5.422, 17.922], [1.86, 10.664, 18.135], [9.608, 5.283, 19.288], [7.178, 5.36, 21.582], [8.526, 3.635, 19.3], [3.344, 7.055, 19.169], [3.242, 10.544, 19.517], [4.649, 1.858, 21.388], [7.5, 7.108, 23.401], [4.69, 10.61, 23.345], [10.816, 10.835, 15.664], [7.109, 7.282, 18.17], [8.645, 1.859, 22.969], [3.024, 1.805, 17.744], [4.69, 7.106, 23.341], [8.649, 8.858, 22.972], [1.933, 8.858, 21.582], [3.395, 5.356, 22.972], [7.497, 3.611, 23.399], [7.18, 8.857, 21.584], [6.06, 3.61, 21.871], [7.499, 10.607, 23.398], [9.427, 1.859, 19.35], [6.066, 1.854, 17.726], [6.061, 10.608, 21.872], [0.54, 3.612, 19.723], [3.283, 3.668, 19.428], [0.81, 3.609, 21.868], [5.978, 5.504, 17.695], [8.647, 5.359, 22.971], [1.924, 1.858, 21.581], [1.778, 3.531, 18.046], [0.812, 7.11, 21.872], [5.738, 3.613, 19.765], [4.456, 8.85, 15.9], [4.655, 8.864, 21.39], [4.687, 3.608, 23.34], [8.261, 5.631, 17.473], [2.326, 6.521, 15.796], [5.254, 5.906, 14.94], [7.141, 4.845, 17.28], [3.236, 5.522, 16.092], [1.807, 7.415, 13.989], [10.549, 7.889, 14.752], [5.633, 10.195, 15.155], [7.17, 2.411, 17.222], [0.524, 8.881, 17.63], [10.926, 1.798, 17.926], [7.99, 1.97, 14.039], [1.085, 3.43, 16.069], [9.661, 9.205, 15.906], [6.859, 10.669, 14.949], [8.57, 10.588, 19.423], [4.172, 5.1, 15.164], [3.224, 5.091, 17.377], [6.354, 5.452, 14.241], [8.85, 9.538, 11.867], [6.89, 1.569, 14.629]]}, "run_times": ["melt and quench of 2 cells with the learned potential PET-MAD, 64 runs (165 atoms): 2,003 to 8,393 s each on 4 vCPUs (AMD EPYC, Intel Xeon).", "r²SCAN relaxation, 128 runs (165 atoms): 113 to 844 s each on 16 vCPUs (AMD EPYC, Intel Xeon).", "HSE06 single point, 4 runs (165 atoms): 447 to 680 s each on 16 vCPUs (AMD EPYC, Intel Xeon)."]}